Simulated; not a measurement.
{"series": "Selective deposition: each co-reactant on bare W(110)", "what_changes": "the co-reactant", "about": "These values are gathered from the members' own records, and the series may have further members that aren't given here. A pair of members is compared in the methods that have both. The methods disagree on it if two put it in opposite orders, each by more than any stated margin, and it's otherwise too close to tell if one is within that margin. Signs are counted likewise. A percentage is null where the mean size is within the margin. Agreement between methods doesn't show that they're right.", "quantities": [{"quantity": "the whole molecule's adsorption energy, in eV", "methods_and_checks": ["Plane-wave PAW DFT on slabs in the DFT code. Learned potentials proposed the structures, r²SCAN+rVV10 converged them, and any other method is a single point on those. Energies have no zero-point terms. The fastest of the searched reactions is taken for each member, by transition-state theory at 250 °C and 10 Pa, so its sort can change along the series. No rate can exceed the gas's collisions with a site. A star marks what is bound to the surface, and an amorphous face is one small patch, whose sites may not be typical. A product can fall back until its by-product leaves, or until a further step uses it up, which is assumed to take a second. An H atom that splits off an arriving molecule on a metal is assumed not to return. This method's transition states missed our check against measurements: r²SCAN+rVV10 put 18 of 19, mostly of small molecules on silicon and metals, lower against the gas than experiments do, and was off by 0.38 eV on average (76% of their mean size, or 3.7 decades in a rate at 250 °C), and rev-vdW-DF2 by 0.30 eV (59%). A second check judged r²SCAN+rVV10's mean errors by pass marks that we fixed beforehand. Its measurements are mostly of small molecules, and its desorptions mostly of weakly bound ones, near 200 K. The 55 free-energy barriers to desorption from metals were 22% off, mostly too high, which passes, but is no better than guessing one value for all (rev-vdW-DF2 was 30% off, mostly too low, and misses). Without Au and Ag r²SCAN+rVV10's error is 32%, which would miss. The 31 on bare oxides and graphite were 18% off, which passes (rev-vdW-DF2 was 29% off, and misses). The 20 prefactors of desorption were 1.5 decades off, mostly too high, which only just passes, but is no better than guessing one value for all. The 16 free-energy barriers to a first reaction on metals were 26% off, mostly too low, which misses (rev-vdW-DF2 was 26% off, mostly too low, and misses). The 14 free-energy barriers to a layer's decomposition on metals were 51% off, mostly too high, which misses, and is no better than guessing one value for all (rev-vdW-DF2 was 50% off, and misses). The worst was four times too high, in a perfect layer that left its fragments no free site, and 3 more layers gave no value. The 10 chances that a precursor reacts at a collision were 4.2 decades off, too high in 8, which misses, and is no better than guessing one value for all (rev-vdW-DF2 was 4.0 decades off, too high in 8, and misses). About half of those references are our estimates from the dose that saturates a face, whereas the calculation is for its best site. The 12 chances that H₂ or CH₄ reacts at a collision with a metal were 1.6 decades off, too high in 12, which passes (rev-vdW-DF2 was 1.0 decades off, too high in 10, and passes). The 43 full layers' densities were 27% off, which misses. On metals the outcome was right for 42 of 43 molecules that react on heating, and 18 of 27 that leave whole, which misses. Another 5 of its slowest cases hadn't ended. No rate was checked for a precursor of Mo, Ru or Hf, on a native oxide, or for any precursor on a layer. These are calculated steps on ideal slabs, and no forecast of whether or where a film grows, even where the methods agree. A rule that we built on such steps called 22 of 50 published cases of selective deposition rightly (44%), where always saying “no selectivity” gets 25."], "members": [{"member": "H₂ [hydrogen]", "note": "The bound molecule has a bond far longer than in the gas (H–H, by 21%), so it's only loosely called whole.", "r²SCAN+rVV10": -0.57, "rev-vdW-DF2": -0.42, "optB88-vdW": -0.35}, {"member": "NH₃ [ammonia]", "r²SCAN+rVV10": -1.34, "rev-vdW-DF2": -1.21, "optB88-vdW": -1.2}], "agreement": {"margin": 0.03, "all methods": {"on_each_member's_sign": {"agree": 2, "disagree": 0}, "on_each_pair's_order": {"agree": 1, "disagree": 0}}, "rev-vdW-DF2 against r²SCAN+rVV10": {"on_each_member's_sign": {"agree": 2, "disagree": 0}, "on_each_pair's_order": {"agree": 1, "disagree": 0}, "mean_difference": 0.14, "mean_absolute_difference_as_percent_of_the_mean_size": 14.7, "mean_absolute_difference_in_changes_between_members_as_percent_of_their_mean_size": 2.6}, "optB88-vdW against r²SCAN+rVV10": {"on_each_member's_sign": {"agree": 2, "disagree": 0}, "on_each_pair's_order": {"agree": 1, "disagree": 0}, "mean_difference": 0.18, "mean_absolute_difference_as_percent_of_the_mean_size": 18.8, "mean_absolute_difference_in_changes_between_members_as_percent_of_their_mean_size": 10.4}}}, {"quantity": "the energy of the fastest reaction's top, from the reactants, in eV", "methods_and_checks": ["Plane-wave PAW DFT on slabs in the DFT code. Learned potentials proposed the structures, r²SCAN+rVV10 converged them, and any other method is a single point on those. Energies have no zero-point terms. The fastest of the searched reactions is taken for each member, by transition-state theory at 250 °C and 10 Pa, so its sort can change along the series. No rate can exceed the gas's collisions with a site. A star marks what is bound to the surface, and an amorphous face is one small patch, whose sites may not be typical. A product can fall back until its by-product leaves, or until a further step uses it up, which is assumed to take a second. An H atom that splits off an arriving molecule on a metal is assumed not to return. This method's transition states missed our check against measurements: r²SCAN+rVV10 put 18 of 19, mostly of small molecules on silicon and metals, lower against the gas than experiments do, and was off by 0.38 eV on average (76% of their mean size, or 3.7 decades in a rate at 250 °C), and rev-vdW-DF2 by 0.30 eV (59%). A second check judged r²SCAN+rVV10's mean errors by pass marks that we fixed beforehand. Its measurements are mostly of small molecules, and its desorptions mostly of weakly bound ones, near 200 K. The 55 free-energy barriers to desorption from metals were 22% off, mostly too high, which passes, but is no better than guessing one value for all (rev-vdW-DF2 was 30% off, mostly too low, and misses). Without Au and Ag r²SCAN+rVV10's error is 32%, which would miss. The 31 on bare oxides and graphite were 18% off, which passes (rev-vdW-DF2 was 29% off, and misses). The 20 prefactors of desorption were 1.5 decades off, mostly too high, which only just passes, but is no better than guessing one value for all. The 16 free-energy barriers to a first reaction on metals were 26% off, mostly too low, which misses (rev-vdW-DF2 was 26% off, mostly too low, and misses). The 14 free-energy barriers to a layer's decomposition on metals were 51% off, mostly too high, which misses, and is no better than guessing one value for all (rev-vdW-DF2 was 50% off, and misses). The worst was four times too high, in a perfect layer that left its fragments no free site, and 3 more layers gave no value. The 10 chances that a precursor reacts at a collision were 4.2 decades off, too high in 8, which misses, and is no better than guessing one value for all (rev-vdW-DF2 was 4.0 decades off, too high in 8, and misses). About half of those references are our estimates from the dose that saturates a face, whereas the calculation is for its best site. The 12 chances that H₂ or CH₄ reacts at a collision with a metal were 1.6 decades off, too high in 12, which passes (rev-vdW-DF2 was 1.0 decades off, too high in 10, and passes). The 43 full layers' densities were 27% off, which misses. On metals the outcome was right for 42 of 43 molecules that react on heating, and 18 of 27 that leave whole, which misses. Another 5 of its slowest cases hadn't ended. No rate was checked for a precursor of Mo, Ru or Hf, on a native oxide, or for any precursor on a layer. These are calculated steps on ideal slabs, and no forecast of whether or where a film grows, even where the methods agree. A rule that we built on such steps called 22 of 50 published cases of selective deposition rightly (44%), where always saying “no selectivity” gets 25."], "members": [{"member": "H₂ [hydrogen]", "note": "H₂ → H* + H*. The bound molecule has a bond far longer than in the gas (H–H, by 21%), so it's only loosely called whole.", "r²SCAN+rVV10": -0.55, "rev-vdW-DF2": -0.38, "optB88-vdW": -0.3}, {"member": "NH₃ [ammonia]", "note": "NH₃ → NH₂* + H*.", "r²SCAN+rVV10": -0.48, "rev-vdW-DF2": -0.34, "optB88-vdW": -0.26}], "agreement": {"margin": 0.03, "all methods": {"on_each_member's_sign": {"agree": 2, "disagree": 0}, "on_each_pair's_order": {"agree": 1, "disagree": 0}}, "rev-vdW-DF2 against r²SCAN+rVV10": {"on_each_member's_sign": {"agree": 2, "disagree": 0}, "on_each_pair's_order": {"agree": 1, "disagree": 0}, "mean_difference": 0.155, "mean_absolute_difference_as_percent_of_the_mean_size": 30.1, "mean_absolute_difference_in_changes_between_members_as_percent_of_their_mean_size": 42.9}, "optB88-vdW against r²SCAN+rVV10": {"on_each_member's_sign": {"agree": 2, "disagree": 0}, "on_each_pair's_order": {"agree": 1, "disagree": 0}, "mean_difference": 0.235, "mean_absolute_difference_as_percent_of_the_mean_size": 45.6, "mean_absolute_difference_in_changes_between_members_as_percent_of_their_mean_size": 42.9}}}, {"quantity": "the fastest reaction's barrier from the bound molecule, in eV", "methods_and_checks": ["Plane-wave PAW DFT on slabs in the DFT code. Learned potentials proposed the structures, r²SCAN+rVV10 converged them, and any other method is a single point on those. Energies have no zero-point terms. The fastest of the searched reactions is taken for each member, by transition-state theory at 250 °C and 10 Pa, so its sort can change along the series. No rate can exceed the gas's collisions with a site. A star marks what is bound to the surface, and an amorphous face is one small patch, whose sites may not be typical. A product can fall back until its by-product leaves, or until a further step uses it up, which is assumed to take a second. An H atom that splits off an arriving molecule on a metal is assumed not to return. This method's transition states missed our check against measurements: r²SCAN+rVV10 put 18 of 19, mostly of small molecules on silicon and metals, lower against the gas than experiments do, and was off by 0.38 eV on average (76% of their mean size, or 3.7 decades in a rate at 250 °C), and rev-vdW-DF2 by 0.30 eV (59%). A second check judged r²SCAN+rVV10's mean errors by pass marks that we fixed beforehand. Its measurements are mostly of small molecules, and its desorptions mostly of weakly bound ones, near 200 K. The 55 free-energy barriers to desorption from metals were 22% off, mostly too high, which passes, but is no better than guessing one value for all (rev-vdW-DF2 was 30% off, mostly too low, and misses). Without Au and Ag r²SCAN+rVV10's error is 32%, which would miss. The 31 on bare oxides and graphite were 18% off, which passes (rev-vdW-DF2 was 29% off, and misses). The 20 prefactors of desorption were 1.5 decades off, mostly too high, which only just passes, but is no better than guessing one value for all. The 16 free-energy barriers to a first reaction on metals were 26% off, mostly too low, which misses (rev-vdW-DF2 was 26% off, mostly too low, and misses). The 14 free-energy barriers to a layer's decomposition on metals were 51% off, mostly too high, which misses, and is no better than guessing one value for all (rev-vdW-DF2 was 50% off, and misses). The worst was four times too high, in a perfect layer that left its fragments no free site, and 3 more layers gave no value. The 10 chances that a precursor reacts at a collision were 4.2 decades off, too high in 8, which misses, and is no better than guessing one value for all (rev-vdW-DF2 was 4.0 decades off, too high in 8, and misses). About half of those references are our estimates from the dose that saturates a face, whereas the calculation is for its best site. The 12 chances that H₂ or CH₄ reacts at a collision with a metal were 1.6 decades off, too high in 12, which passes (rev-vdW-DF2 was 1.0 decades off, too high in 10, and passes). The 43 full layers' densities were 27% off, which misses. On metals the outcome was right for 42 of 43 molecules that react on heating, and 18 of 27 that leave whole, which misses. Another 5 of its slowest cases hadn't ended. No rate was checked for a precursor of Mo, Ru or Hf, on a native oxide, or for any precursor on a layer. These are calculated steps on ideal slabs, and no forecast of whether or where a film grows, even where the methods agree. A rule that we built on such steps called 22 of 50 published cases of selective deposition rightly (44%), where always saying “no selectivity” gets 25."], "members": [{"member": "H₂ [hydrogen]", "note": "H₂ → H* + H*. The bound molecule has a bond far longer than in the gas (H–H, by 21%), so it's only loosely called whole.", "r²SCAN+rVV10": 0.03, "rev-vdW-DF2": 0.04, "optB88-vdW": 0.05}, {"member": "NH₃ [ammonia]", "note": "NH₃ → NH₂* + H*.", "r²SCAN+rVV10": 0.86, "rev-vdW-DF2": 0.87, "optB88-vdW": 0.94}], "agreement": {"margin": 0.03, "all methods": {"on_each_member's_sign": {"agree": 1, "disagree": 0, "too_close_to_tell": 1}, "on_each_pair's_order": {"agree": 1, "disagree": 0}}, "rev-vdW-DF2 against r²SCAN+rVV10": {"on_each_member's_sign": {"agree": 1, "disagree": 0, "too_close_to_tell": 1}, "on_each_pair's_order": {"agree": 1, "disagree": 0}, "mean_difference": 0.01, "mean_absolute_difference_as_percent_of_the_mean_size": 2.2, "mean_absolute_difference_in_changes_between_members_as_percent_of_their_mean_size": 0.0}, "optB88-vdW against r²SCAN+rVV10": {"on_each_member's_sign": {"agree": 1, "disagree": 0, "too_close_to_tell": 1}, "on_each_pair's_order": {"agree": 1, "disagree": 0}, "mean_difference": 0.05, "mean_absolute_difference_as_percent_of_the_mean_size": 11.2, "mean_absolute_difference_in_changes_between_members_as_percent_of_their_mean_size": 7.2}}}, {"quantity": "the fastest reaction's effective free-energy barrier G at 250 °C and 10 Pa, in eV, such that its rate for a site is (kT/h) exp(−G/kT)", "methods_and_checks": ["Plane-wave PAW DFT on slabs in the DFT code. Learned potentials proposed the structures, r²SCAN+rVV10 converged them, and any other method is a single point on those. Energies have no zero-point terms. The fastest of the searched reactions is taken for each member, by transition-state theory at 250 °C and 10 Pa, so its sort can change along the series. No rate can exceed the gas's collisions with a site. A star marks what is bound to the surface, and an amorphous face is one small patch, whose sites may not be typical. A product can fall back until its by-product leaves, or until a further step uses it up, which is assumed to take a second. An H atom that splits off an arriving molecule on a metal is assumed not to return. This method's transition states missed our check against measurements: r²SCAN+rVV10 put 18 of 19, mostly of small molecules on silicon and metals, lower against the gas than experiments do, and was off by 0.38 eV on average (76% of their mean size, or 3.7 decades in a rate at 250 °C), and rev-vdW-DF2 by 0.30 eV (59%). A second check judged r²SCAN+rVV10's mean errors by pass marks that we fixed beforehand. Its measurements are mostly of small molecules, and its desorptions mostly of weakly bound ones, near 200 K. The 55 free-energy barriers to desorption from metals were 22% off, mostly too high, which passes, but is no better than guessing one value for all (rev-vdW-DF2 was 30% off, mostly too low, and misses). Without Au and Ag r²SCAN+rVV10's error is 32%, which would miss. The 31 on bare oxides and graphite were 18% off, which passes (rev-vdW-DF2 was 29% off, and misses). The 20 prefactors of desorption were 1.5 decades off, mostly too high, which only just passes, but is no better than guessing one value for all. The 16 free-energy barriers to a first reaction on metals were 26% off, mostly too low, which misses (rev-vdW-DF2 was 26% off, mostly too low, and misses). The 14 free-energy barriers to a layer's decomposition on metals were 51% off, mostly too high, which misses, and is no better than guessing one value for all (rev-vdW-DF2 was 50% off, and misses). The worst was four times too high, in a perfect layer that left its fragments no free site, and 3 more layers gave no value. The 10 chances that a precursor reacts at a collision were 4.2 decades off, too high in 8, which misses, and is no better than guessing one value for all (rev-vdW-DF2 was 4.0 decades off, too high in 8, and misses). About half of those references are our estimates from the dose that saturates a face, whereas the calculation is for its best site. The 12 chances that H₂ or CH₄ reacts at a collision with a metal were 1.6 decades off, too high in 12, which passes (rev-vdW-DF2 was 1.0 decades off, too high in 10, and passes). The 43 full layers' densities were 27% off, which misses. On metals the outcome was right for 42 of 43 molecules that react on heating, and 18 of 27 that leave whole, which misses. Another 5 of its slowest cases hadn't ended. No rate was checked for a precursor of Mo, Ru or Hf, on a native oxide, or for any precursor on a layer. These are calculated steps on ideal slabs, and no forecast of whether or where a film grows, even where the methods agree. A rule that we built on such steps called 22 of 50 published cases of selective deposition rightly (44%), where always saying “no selectivity” gets 25."], "members": [{"member": "H₂ [hydrogen]", "note": "H₂ → H* + H*. In r²SCAN+rVV10 that rate is 10^5.2 s⁻¹. The bound molecule has a bond far longer than in the gas (H–H, by 21%), so it's only loosely called whole.", "r²SCAN+rVV10": 0.81, "rev-vdW-DF2": 0.81, "optB88-vdW": 0.82}, {"member": "NH₃ [ammonia]", "note": "NH₃ → NH₂* + H*. In r²SCAN+rVV10 that rate is 10^4.7 s⁻¹.", "r²SCAN+rVV10": 0.87, "rev-vdW-DF2": 0.89, "optB88-vdW": 0.94}], "agreement": {"margin": 0.05, "all methods": {"on_each_member's_sign": {"agree": 2, "disagree": 0}, "on_each_pair's_order": {"agree": 1, "disagree": 0}}, "rev-vdW-DF2 against r²SCAN+rVV10": {"on_each_member's_sign": {"agree": 2, "disagree": 0}, "on_each_pair's_order": {"agree": 1, "disagree": 0}, "mean_difference": 0.01, "mean_absolute_difference_as_percent_of_the_mean_size": 1.2, "mean_absolute_difference_in_changes_between_members_as_percent_of_their_mean_size": 33.3}, "optB88-vdW against r²SCAN+rVV10": {"on_each_member's_sign": {"agree": 2, "disagree": 0}, "on_each_pair's_order": {"agree": 1, "disagree": 0}, "mean_difference": 0.04, "mean_absolute_difference_as_percent_of_the_mean_size": 4.8, "mean_absolute_difference_in_changes_between_members_as_percent_of_their_mean_size": 100.0}}}]}